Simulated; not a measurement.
{"title": "Diffusion of Be through Nb, as an interstitial", "series": ["Be in elemental metals, between the sites", "Guests in Nb, between the sites"], "method": "Plane-wave PAW DFT in our DFT code, in a neutral periodic cell of the ideal crystal, of fixed size, at 0 K, with no zero-point energy or spin–orbit coupling. The learned potential PET-OMat-S 1.0 proposed starting structures, and gives none of the values. r²SCAN relaxed them with quicker settings: a 2×2×2 k-mesh, a smearing of 0.2 eV, coarser grids, larger cores for a host's late metals, and plane waves that fade out around 390 eV. r²SCAN's energies are single points at those structures, on a 5×5×5 mesh (interpolated from a coarser one) with that cutoff at 390 eV and a search for lower electronic and magnetic states, and are extrapolated from a smearing of 0.1 eV to none. PBEsol, RPBE and optB86b-vdW gave single points on the coarse mesh, with spin only where r²SCAN has moments and with those structures stretched to each one's own lattice, and take r²SCAN's correction for the mesh.", "search": "The potential found 2 forms and tried 29 paths between them. r²SCAN then made 10 relaxations, screened the saddles that could matter by single points, and made 4 climbing-image elastic bands, from bent starts. No saddle's vibrations were calculated. The search lets the guest push out a host atom that stays near, but adds no other defect to the ideal crystal. This is diffusion through the perfect lattice, while in a real film grain boundaries are often much faster.", "definitions": "The migration barrier is the highest saddle of the lowest path found on which the guest can travel without end, over the defect's lowest form. The highest saddle over the guest's own element is the solution energy plus the barrier. The guest comes from hexagonal close-packed Be. A relaxation volume is by how much the defect would swell a free crystal, and directions are on the conventional cell's three axes.", "known_errors": "Against measurements, the main method's activation energies, by the lower of both routes, were 24% off on average (0.28 eV, and at worst 56% too low, for Ni in Zr) for 5 fast diffusers in Ti and Zr. Differences between guests in one host were off by 0.26 eV, which is 26% of their mean size, and 6 of the 6 over 0.3 eV had the right sign. That misses our mark for the values. The barrier wasn't checked apart from the other terms. In tests, a final mesh 1.6 times as dense moved 9 barriers by 0.01 eV on average (0.4% of their size, and 0.03 eV at most), and 21 vacancies' formation energies by 0.03 eV on average (1.4% of their size, and 0.13 eV at most). Cells of twice the size moved 14 barriers by 0.09 eV on average (3.0% of their size, and 0.39 eV at most), and 12 vacancies' formation energies by 0.07 eV on average (2.3% of their size, and 0.29 eV at most). VASP in our DFT code's place moved 7 barriers by 0.01 eV on average (0.3% of their size, and 0.02 eV at most), and 4 vacancies' formation energies by 0.01 eV on average (0.3% of their size, and 0.02 eV at most). The search can miss a lower path or form. Of 53 routes that a test searched again, twice as hard and with other potentials, 4 ended with a saddle or a resting form over 0.1 eV lower, and 2 with one that much higher, by up to 23% of the barrier. ", "host": {"name": "Nb", "structure": "body-centred cubic", "space_group": "Im-3m (229)", "r²SCAN lattice constants, Å": [3.304, 3.304, 3.304], "r²SCAN bulk modulus, GPa": 175, "supercell": "108 sites, at least 14.02 Å from their images"}, "values": {"migration barrier, eV": {"r²SCAN": 0.21, "PBEsol": 0.25, "RPBE": 0.25, "optB86b-vdW": 0.25}, "solution energy, eV": {"r²SCAN": 2.02, "PBEsol": 2.25, "RPBE": 2.02, "optB86b-vdW": 2.17}, "highest saddle over the guest's own element, eV": {"r²SCAN": 2.23, "PBEsol": 2.5, "RPBE": 2.28, "optB86b-vdW": 2.42}, "highest saddle over the guest on a host's site, eV": {"r²SCAN": 1.62, "PBEsol": 1.84, "RPBE": 1.65, "optB86b-vdW": 1.77}, "directions": "That barrier is for travel in all three dimensions.", "agreement": "r²SCAN, PBEsol, RPBE and optB86b-vdW put the migration barrier from 0.21 to 0.25 eV, a spread of 19% of r²SCAN's value."}, "rates": {"about": "Each is log₁₀ of a rate in s⁻¹, as ν exp(−E/kT) with that functional's energy. ν is 7.8 THz, the frequency in a sine-shaped well of the limiting hop's r²SCAN height, length and mass. That leaves out the entropy and the number of equivalent hops, which can add two or more decades, and an error of 0.1 eV is 0.75 decades at 400 °C. Where the barrier is under a few kT, this law doesn't hold.", "one interstitial's passages over the highest saddle": {"100 °C": {"r²SCAN": 10.1, "PBEsol": 9.5, "RPBE": 9.5, "optB86b-vdW": 9.5}, "400 °C": {"r²SCAN": 11.3, "PBEsol": 11.0, "RPBE": 11.0, "optB86b-vdW": 11.0}, "800 °C": {"r²SCAN": 11.9, "PBEsol": 11.7, "RPBE": 11.7, "optB86b-vdW": 11.7}}}, "the lowest form, in r²SCAN": {"form": "The guest lies off the sites, 1.65 Å from the nearest.", "guest's nearest atoms' distances, Å": {"Nb": [2.21, 2.21, 2.38, 2.38, 2.38, 2.39]}, "guest's Bader charge, e": 0.05, "guest's Bader volume, Å³": 7.5, "guest's moment, μB": 0.0, "relaxation volume, Å³": 13.1, "atoms around the guest (x y z from it, Å)": "Nb 2.21 0.01 0.00; Nb -2.21 0.00 0.01; Nb -0.01 1.69 -1.68; Nb 0.00 -1.69 -1.68; Nb 0.00 -1.68 1.69; Nb 0.00 1.69 1.69; Nb 1.65 0.00 -3.26; Nb 1.65 3.26 0.00"}, "the highest saddle, in r²SCAN": {"on a hop in which": "the guest moves 1.43 Å", "guest's nearest atoms' distances, Å": {"Nb": [2.18, 2.22, 2.38, 2.47, 2.47]}, "guest's Bader charge, e": 0.07, "guest's Bader volume, Å³": 7.9, "guest's moment, μB": 0.0, "relaxation volume, Å³": 13.7, "atoms around the guest (x y z from it, Å)": "Nb -0.71 -1.94 0.71; Nb 1.50 0.68 -1.50; Nb -0.45 2.29 0.45; Nb 1.23 0.42 2.10; Nb -2.11 0.42 -1.23; Nb -2.02 0.33 2.02; Nb -0.43 -1.22 -2.76; Nb 2.76 -1.22 0.43; Nb 1.19 -2.92 -1.19"}, "path": {"about": "Energies here are r²SCAN's with the quicker settings, over form A, which is the lowest with the final ones. These hops can be repeated without end, and each round advances the guest by 0.95 Å along [1 1 -1] on average.", "forms": {"A": {"energy, eV": 0.0, "form": "The guest lies off the sites, 1.65 Å from the nearest."}, "B": {"energy, eV": 0.07, "form": "The guest lies off the sites, 1.43 Å from the nearest. Empty or shared sites: Nb (1.4 Å from the guest), Nb (1.4 Å from the guest). An atom of Nb lies off the sites, 2.17 Å from the guest. An atom of Nb lies off the sites, 2.17 Å from the guest."}}, "hops": [{"from": "A", "to": "B", "in which": "the guest moves 1.43 Å", "top, eV": 0.24}, {"from": "B", "to": "A", "in which": "the guest moves 1.43 Å", "top, eV": 0.24}]}, "run_times": ["r²SCAN relaxation of the perfect supercell, in our DFT code (108 atoms): 98 s on 16 vCPUs (AMD EPYC).", "r²SCAN single points at the full cutoff, on the fine mesh with a search for lower electronic states, and on the coarse mesh, in our DFT code (108 atoms): 810 s on 16 vCPUs (AMD EPYC).", "single points in PBEsol, RPBE, optB86b-vdW, in our DFT code (108 atoms): 197 s on 8 vCPUs (AMD EPYC).", "relaxations of a reference crystal or molecule in each functional, in our DFT code, 4 runs (1 to 2 atoms): 5 to 12 s each on 8 vCPUs (AMD EPYC).", "a search for forms and paths with the learned potential PET-OMat-S 1.0, which only proposes structures (109 atoms): 583 s on 8 vCPUs (AMD EPYC).", "a stretch of the search for the lowest path, which is many r²SCAN relaxations and elastic bands, in our DFT code (109 atoms): 111 s on one H100.", "r²SCAN single points at the full cutoff, on the fine mesh with a search for lower electronic states, and on the coarse mesh, in our DFT code, 4 runs (109 atoms): 34 to 35 s each on one H100.", "single points in PBEsol, RPBE, optB86b-vdW, in our DFT code (109 atoms): 29 s on one H100."]}